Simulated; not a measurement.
{"formula": "Ca4Ag3F12", "space_group": "Im-3", "property": "electric field gradients and quadrupole couplings", "method": {"name": "r²SCAN", "program": "dft", "known_error": "In our tests on 74 crystals, none a known magnet or with a U, 83 quadrupole couplings lay typically 10% from the measured ones, but small ones can be far off, and in four salts with nearly degenerate d orbitals Fe's Mössbauer splittings were mostly 1.6 to 3 times too large."}, "notes": ["The gradients are for atoms at rest. Vzz is the tensor's principal value of largest size. A coupling is the size of eQVzz/h, for the isotope's tabulated quadrupole moment Q (Stone, IAEA, INDC(NDS)-0833, 2021).", "The gradients are those of the magnetic state, whose order, uneven filling of the orbitals or slight distortion can give a site a gradient or an asymmetry that the structure's symmetry forbids. Where it makes a site's atoms differ, the largest is given. An NQR line leaves out the hyperfine field of that order, which would split it.", "The remaining notes are on the crystal's structure and ground state.", "Without a U, r²SCAN can turn an insulating oxide or halide with moments into a metal.", "r²SCAN can give a metal moments that are too large, or that the real one lacks, and can choose the wrong order."], "caution": "Some of these results are doubtful; see the notes after them.", "structure": {"cell": {"a": 8.499}, "sites": [["Ag", "6b", 0, 0.5, 0.5], ["Ca", "8c", 0.25, 0.25, 0.25], ["F", "24g", 0, 0.1914, 0.3156]], "relaxed_in": "r²SCAN", "starting_structure": "a calculated one from the Alexandria database"}, "values": {"sites": {"Ag": {"Vzz_1e21_V_per_m2": 6.19, "asymmetry": 0.29}, "Ca": {"Vzz_1e21_V_per_m2": 1.57, "asymmetry": 0.0, "Vzz_axis": "along ⟨111⟩", "isotope": "43Ca", "quadrupole_coupling_size_MHz": 1.55, "highest_NQR_line_MHz": 0.332}, "F": {"Vzz_1e21_V_per_m2": 4.63, "asymmetry": 0.48}}}, "ground_state": {"method": "r²SCAN", "program": "dft", "energy_above_hull_meV_per_atom": 82, "magnetic_order": "ferromagnetic", "kind_of_order_is_decided_in_this_method": false}, "notes_on_the_results": {"notes": ["Among the atoms of Ca, Vzz lies along 4 different directions.", "At Ag and F, a coarser mesh of k-points may change the gradient by up to a quarter, or by 0.04 × 10²¹ V/m² where it is small.", "The remaining notes are on the crystal's structure and ground state.", "The magnetic order is undecided, since the lowest states are too close to rank with confidence."]}, "run_times": {"this_property": ["r²SCAN single point with electric field gradients, 2 runs (19 atoms, spin-polarised): 19 s (256 k-points) and 25 s (9×9×9 k-mesh) on 16 vCPUs (AMD EPYC)."]}}